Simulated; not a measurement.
{"formula": "BaCaAu10", "space_group": "Pmmm", "property": "plasma frequency and Fermi velocity", "method": {"name": "r²SCAN", "program": "The DFT code and BoltzTraP2 26.3.1", "known_error": "In our tests on 28 metals, its plasma frequencies missed the measured ones by 13% in the median and were mostly too high, most of all in the magnets Fe and FeSn, at 1.7 and 2.6 times the measured."}, "notes": ["BoltzTraP2 interpolated the bands from 2436 irreducible k-points. The sums over the Fermi surface are at 300 K, without spin–orbit coupling. The plasma frequency is Drude's, unscreened. All electrons are taken to have one mean free path λ, which isn't calculated. Correlations that make electrons heavier are left out."], "structure": {"cell": {"a": 4.63, "b": 5.664, "c": 9.805}, "sites": [["Ba", "1a", 0, 0, 0], ["Ca", "1g", 0, 0.5, 0.5], ["Au", "1d", 0.5, 0, 0.5], ["Au", "1f", 0.5, 0.5, 0], ["Au", "2q", 0, 0, 0.3429], ["Au", "2r", 0, 0.5, 0.1824], ["Au", "4v", 0.5, 0.2508, 0.2531]], "relaxed_in": "r²SCAN", "starting_structure": "a calculated one from the Alexandria database"}, "values": {"plasma_frequency_eV": 5.14, "rms_fermi_velocity_1e5_m_per_s": 8.06, "resistivity_times_mean_free_path_1e-16_ohm_m2": 16.2, "lowest_plasma_frequency_eV": 4.06, "highest_plasma_frequency_eV": 6.77, "resistivity_times_mean_free_path_along_best_axis_1e-16_ohm_m2": 10.3, "resistivity_times_mean_free_path_along_worst_axis_1e-16_ohm_m2": 23.5}, "ground_state": {"method": "r²SCAN", "program": "dft", "energy_above_hull_meV_per_atom": 3, "magnetic_order": "none"}, "notes_on_the_results": {"notes": ["The plasma frequency is 6.77 eV along a, 4.14 along b and 4.06 along c, with a root mean square of 5.14. On their own k-mesh, these sums have 0.33 states per eV and atom at the Fermi level.", "The resistivity times λ is 10.3 × 10⁻¹⁶ Ω m² along a, 21.8 along b and 23.5 along c, with a harmonic mean of 16.2."]}, "run_times": {"this_property": ["r²SCAN single point with band energies, 13 runs (12 atoms, 180 k-points): from 11 s (bands at 60 k-points) to 38 s (bands at 609 k-points) on 16 vCPUs (AMD EPYC), summing to 5.5 min.", "BoltzTraP2, band interpolation and Boltzmann transport, 5 runs (12 atoms): from 7 s (6 bands, 364 irreducible k-points) to 37 s (7 bands, 2,436 irreducible k-points) on 4 vCPUs (AMD EPYC), summing to 72 s.", "Together these used 92 vCPU-minutes."]}}